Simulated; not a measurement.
{"material": "amorphous Si₀.₇Ta₀.₃O₂.₁₅ on Ge", "family": "amorphous insulators on silicon, germanium and other cubic channels", "design": {"channel": "Ge", "host": "Si", "guest": "Ta", "share": 0.3, "nitrogen": 0}, "what": "one cell of amorphous Si₀.₇Ta₀.₃O₂.₁₅", "formula": "Ta10O73Si24", "method": "Quenched from the melt with the learned potential PET-MAD, which also gave the vibrations, and relaxed with its cell in r²SCAN (our DFT code). The gap with vibrations is from one snapshot, so its difference from the gap at rest is noisy. A gap is at Γ. It passes over one filled level for every 20 anions, and up to as many empty ones that are spread over fewer than ten atoms. The optical permittivity is from r²SCAN in VASP.", "check_against_measurements": {"summary": "This method failed its check, against internal photoemission from one group on 12 channels and photoemission from seven groups on silicon. Between channels, a change in the insulator's conduction edge over the channel's valence edge was 0.68 eV off (root mean square), where 0.5 was allowed and predicting no change gives 0.70. A change of insulator was 0.69 eV off for electrons, against 0.64, and 0.87 for holes, against 0.92. Without silica, both were about twice as far off as predicting no change. Against internal photoemission, the conduction edges of insulators other than silica lay 0.5 eV too low on silicon, on average, and 0.5 eV too high on germanium. Barriers for holes were 0.7 eV too high on average, and Al₂O₃'s and HfO₂'s on silicon 0.9 to 2.3 eV too high. Nine of the alloy channels weren't compared, SiGe among them. The channel's gap, which the barrier for electrons subtracts, is unchecked, as are the density, the permittivity and the bonds.", "properties": {}}, "caveats": ["By our own rule, a cell is partly crystallised if its cations' strongest Bragg peak is over half a perfect crystal's. Glassy ones have 0.15 to 0.4 of it, and some lie between.", "The hybrid's gaps of these glasses can miss those of real films by about 2 eV either way. Silica's is 9.9 eV against a measured 8.9 (Afanas'ev and Stesmans, 2000)."], "quench_ps": 13.8, "partly_crystallised": false, "density_g_cm3": 3.511, "optical_permittivity_zz": 2.445, "gap_ev": {"r2scan": 4.998, "hse06": 5.924, "dielectric_dependent_pbe0": 8.268, "dielectric_dependent_pbe0_with_vibrations": 8.105}, "cations": {"Si": {"anions_around": 4.0, "median_bond_angstrom": 1.619}, "Ta": {"anions_around": 5.2, "median_bond_angstrom": 1.931}}, "largest_force_left_ev_angstrom": 0.03, "structure_from_learned_potential": {"lattice_angstrom": [[11.993, 0.0, 0.0], [0.0, 11.993, 0.0], [0.0, 0.0, 11.993]], "sites_fractional": [["Ta", 0.544, 0.7157, 0.9864], ["Si", 0.9938, 0.7754, 0.3439], ["Ta", 0.8904, 0.1456, 0.4837], ["O", 0.8672, 0.5008, 0.5408], ["Si", 0.8776, 0.7554, 0.996], ["O", 0.7623, 0.4534, 0.1539], ["Si", 0.5032, 0.2886, 0.276], ["O", 0.3971, 0.8114, 0.9868], ["O", 0.3255, 0.7093, 0.2846], ["O", 0.9937, 0.3501, 0.6403], ["O", 0.1605, 0.3181, 0.3787], ["Ta", 0.2985, 0.6552, 0.9549], ["O", 0.2176, 0.1123, 0.1981], ["O", 0.2118, 0.3088, 0.9866], ["O", 0.7103, 0.1429, 0.5717], ["O", 0.7048, 0.8539, 0.3418], ["O", 0.0788, 0.8141, 0.4411], ["O", 0.9169, 0.8772, 0.3011], ["Si", 0.1891, 0.8706, 0.8116], ["Ta", 0.7821, 0.1575, 0.728], ["Si", 0.1149, 0.313, 0.6849], ["Si", 0.5855, 0.0844, 0.9048], ["O", 0.8305, 0.2083, 0.8689], ["O", 0.6354, 0.7805, 0.8962], ["O", 0.8016, 0.8578, 0.0403], ["O", 0.0704, 0.7449, 0.2376], ["O", 0.0442, 0.4944, 0.4033], ["Si", 0.1181, 0.2256, 0.9379], ["Si", 0.3817, 0.9403, 0.9491], ["O", 0.7868, 0.318, 0.6768], ["O", 0.493, 0.9889, 0.8941], ["O", 0.3911, 0.4724, 0.6583], ["O", 0.1484, 0.9189, 0.1131], ["O", 0.8405, 0.6348, 0.0413], ["O", 0.2514, 0.4832, 0.491], ["O", 0.9204, 0.6716, 0.3937], ["Si", 0.7988, 0.9408, 0.307], ["O", 0.8283, 0.9988, 0.766], ["Si", 0.3152, 0.1023, 0.2927], ["Ta", 0.9302, 0.8816, 0.773], ["O", 0.5562, 0.2746, 0.4018], ["O", 0.7655, 0.0039, 0.193], ["O", 0.1894, 0.8701, 0.6786], ["O", 0.6472, 0.3709, 0.9932], ["Ta", 0.5594, 0.1837, 0.5304], ["Si", 0.4342, 0.3608, 0.7213], ["O", 0.5263, 0.198, 0.9458], ["O", 0.2605, 0.1321, 0.4132], ["O", 0.8786, 0.7617, 0.8594], ["O", 0.2036, 0.7062, 0.0737], ["Si", 0.3049, 0.3828, 0.9258], ["O", 0.2546, 0.5087, 0.9173], ["O", 0.2807, 0.803, 0.4983], ["O", 0.8014, 0.2493, 0.089], ["O", 0.6767, 0.0408, 0.9939], ["O", 0.4195, 0.1822, 0.2609], ["O", 0.4367, 0.4042, 0.2584], ["O", 0.6386, 0.1165, 0.7832], ["O", 0.4425, 0.6356, 0.8895], ["O", 0.5072, 0.8026, 0.3954], ["Si", 0.2646, 0.5112, 0.6228], ["O", 0.8578, 0.297, 0.4722], ["O", 0.9994, 0.2554, 0.9942], ["Si", 0.8723, 0.3735, 0.588], ["Si", 0.1589, 0.2083, 0.4555], ["Si", 0.7423, 0.582, 0.1184], ["O", 0.7354, 0.6556, 0.2321], ["O", 0.2329, 0.5035, 0.2792], ["O", 0.1698, 0.2343, 0.588], ["O", 0.4676, 0.2632, 0.6339], ["O", 0.2407, 0.6421, 0.6396], ["O", 0.3392, 0.0143, 0.0531], ["Si", 0.5348, 0.3326, 0.9333], ["Ta", 0.3597, 0.8298, 0.3716], ["Si", 0.2094, 0.0367, 0.0861], ["O", 0.3469, 0.9701, 0.3], ["O", 0.3847, 0.5927, 0.0938], ["O", 0.5204, 0.6087, 0.2969], ["O", 0.0418, 0.6316, 0.5717], ["O", 0.9831, 0.8285, 0.6431], ["O", 0.1797, 0.4311, 0.6925], ["O", 0.5404, 0.3763, 0.8046], ["O", 0.0034, 0.7794, 0.0325], ["O", 0.4228, 0.3819, 0.9925], ["O", 0.8895, 0.062, 0.0213], ["Si", 0.7815, 0.989, 0.0605], ["Si", 0.7039, 0.3395, 0.1112], ["Si", 0.965, 0.5746, 0.4784], ["Ta", 0.1423, 0.7587, 0.5775], ["O", 0.211, 0.7448, 0.8561], ["O", 0.8147, 0.041, 0.3973], ["O", 0.3339, 0.3237, 0.8062], ["O", 0.6111, 0.2863, 0.1936], ["O", 0.9179, 0.1251, 0.6321], ["O", 0.1087, 0.2441, 0.8024], ["Si", 0.1711, 0.4522, 0.3869], ["Si", 0.1078, 0.7889, 0.1159], ["O", 0.1487, 0.102, 0.9838], ["O", 0.0645, 0.9189, 0.8441], ["Si", 0.88, 0.195, 0.9946], ["O", 0.6272, 0.5947, 0.0503], ["Ta", 0.6095, 0.742, 0.2765], ["Ta", 0.3809, 0.5556, 0.2403], ["O", 0.4922, 0.0611, 0.4953], ["O", 0.2849, 0.9509, 0.856], ["O", 0.0383, 0.1448, 0.4339], ["O", 0.5614, 0.7936, 0.1424]]}, "structure_after_r2scan": {"lattice_angstrom": [[12.169, 0.128, 0.08], [0.128, 11.776, 0.559], [0.08, 0.559, 12.078]], "sites_fractional": [["Ta", 0.5503, 0.7274, 0.9939], ["Si", 0.9974, 0.7941, 0.3403], ["Ta", 0.8804, 0.1418, 0.4744], ["O", 0.8661, 0.5039, 0.5209], ["Si", 0.8926, 0.7513, 0.0233], ["O", 0.7567, 0.4387, 0.1631], ["Si", 0.5057, 0.2751, 0.2909], ["O", 0.3994, 0.8222, 0.9885], ["O", 0.3328, 0.7101, 0.2771], ["O", 0.9948, 0.3441, 0.6156], ["O", 0.1648, 0.3242, 0.3907], ["Ta", 0.3116, 0.6588, 0.9594], ["O", 0.2246, 0.1164, 0.1876], ["O", 0.1893, 0.317, 0.9724], ["O", 0.7226, 0.1346, 0.5656], ["O", 0.711, 0.8448, 0.3433], ["O", 0.0582, 0.8376, 0.4464], ["O", 0.9176, 0.8905, 0.2781], ["Si", 0.1977, 0.878, 0.7978], ["Ta", 0.7909, 0.1519, 0.7208], ["Si", 0.1094, 0.2993, 0.6713], ["Si", 0.5892, 0.087, 0.8891], ["O", 0.8211, 0.2067, 0.8591], ["O", 0.6332, 0.807, 0.9017], ["O", 0.8052, 0.8491, 0.0546], ["O", 0.0924, 0.7562, 0.2552], ["O", 0.0471, 0.5056, 0.3913], ["Si", 0.1028, 0.2291, 0.9306], ["Si", 0.3798, 0.9528, 0.9348], ["O", 0.7896, 0.3148, 0.6595], ["O", 0.489, 0.0044, 0.8769], ["O", 0.3823, 0.4812, 0.6517], ["O", 0.1706, 0.9163, 0.1147], ["O", 0.8615, 0.627, 0.0794], ["O", 0.2471, 0.504, 0.4833], ["O", 0.9206, 0.6867, 0.382], ["Si", 0.7951, 0.9426, 0.2991], ["O", 0.8353, 0.993, 0.7766], ["Si", 0.3098, 0.1011, 0.291], ["Ta", 0.9395, 0.8738, 0.7866], ["O", 0.5497, 0.2513, 0.4184], ["O", 0.7462, 0.0041, 0.1843], ["O", 0.1894, 0.8737, 0.6665], ["O", 0.622, 0.3853, 0.011], ["Ta", 0.5631, 0.1755, 0.5632], ["Si", 0.4324, 0.3716, 0.7265], ["O", 0.5461, 0.2024, 0.9365], ["O", 0.2464, 0.1208, 0.4067], ["O", 0.8949, 0.7534, 0.8875], ["O", 0.2109, 0.6995, 0.077], ["Si", 0.2982, 0.3796, 0.9258], ["O", 0.2686, 0.5155, 0.9188], ["O", 0.2632, 0.7875, 0.4858], ["O", 0.7846, 0.2463, 0.0736], ["O", 0.6776, 0.0272, 0.9751], ["O", 0.4169, 0.1785, 0.2702], ["O", 0.4456, 0.3981, 0.2687], ["O", 0.6384, 0.1201, 0.7618], ["O", 0.4564, 0.6489, 0.898], ["O", 0.5045, 0.7927, 0.4005], ["Si", 0.2551, 0.5123, 0.6167], ["O", 0.8558, 0.2993, 0.4557], ["O", 0.9832, 0.2593, 0.9814], ["Si", 0.8738, 0.3708, 0.5664], ["Si", 0.151, 0.1999, 0.4554], ["Si", 0.749, 0.5757, 0.1368], ["O", 0.7294, 0.6363, 0.2506], ["O", 0.2408, 0.5045, 0.274], ["O", 0.1632, 0.2106, 0.5883], ["O", 0.4786, 0.2766, 0.6494], ["O", 0.2206, 0.6376, 0.6494], ["O", 0.3393, 0.0313, 0.0309], ["Si", 0.5265, 0.3377, 0.9399], ["Ta", 0.3586, 0.8194, 0.3696], ["Si", 0.2157, 0.0423, 0.0812], ["O", 0.3478, 0.9676, 0.299], ["O", 0.4041, 0.595, 0.0972], ["O", 0.5201, 0.6012, 0.3112], ["O", 0.0377, 0.631, 0.5584], ["O", 0.9849, 0.8135, 0.6617], ["O", 0.1774, 0.4142, 0.6765], ["O", 0.527, 0.4004, 0.8136], ["O", 0.0128, 0.7866, 0.0559], ["O", 0.4077, 0.3574, 0.0009], ["O", 0.8828, 0.0593, 0.0202], ["Si", 0.7759, 0.983, 0.0571], ["Si", 0.6932, 0.3341, 0.1166], ["Si", 0.966, 0.5809, 0.4649], ["Ta", 0.1292, 0.7618, 0.5775], ["O", 0.2272, 0.7513, 0.8542], ["O", 0.8141, 0.0401, 0.3841], ["O", 0.332, 0.3261, 0.8099], ["O", 0.6132, 0.2691, 0.2094], ["O", 0.9192, 0.1181, 0.6229], ["O", 0.0955, 0.2358, 0.7957], ["Si", 0.1731, 0.4609, 0.3846], ["Si", 0.1248, 0.7878, 0.1256], ["O", 0.1375, 0.104, 0.9859], ["O", 0.0735, 0.9191, 0.8384], ["Si", 0.8677, 0.1954, 0.9853], ["O", 0.6487, 0.6091, 0.0537], ["Ta", 0.6118, 0.7357, 0.2881], ["Ta", 0.39, 0.5529, 0.2454], ["O", 0.4904, 0.0533, 0.5563], ["O", 0.2869, 0.9619, 0.839], ["O", 0.0306, 0.1475, 0.4298], ["O", 0.566, 0.7924, 0.1512]]}, "run_times": ["r²SCAN and HSE06 on the channel's crystal in our DFT code (8 atoms): 44 s on 16 vCPUs (Intel Xeon).", "melt, quench and vibrations of the glass with PET-MAD, 6 runs (107 atoms): 2,480 to 3,565 s each on 4 vCPUs (AMD EPYC).", "r²SCAN relaxation of the glass in our DFT code, 6 runs (107 atoms): 156 to 542 s each on 16 vCPUs (Intel Xeon).", "levels of the glass in our DFT code, once with HSE06 and twice with dielectric-dependent PBE0, 6 runs (107 atoms): 221 to 719 s each on 16 vCPUs (AMD EPYC, Intel Xeon).", "melt and quench of the insulator on the channel with PET-MAD, 10 runs (230 atoms): 543 to 1,361 s each on 16 vCPUs (AMD EPYC, Intel Xeon).", "r²SCAN relaxation of the stack in our DFT code, 10 runs (230 atoms): 227 to 600 s each on 16 vCPUs (AMD EPYC, Intel Xeon)."]}